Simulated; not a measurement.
{"formula": "AuAlS2", "space_group": "P2/c", "property": "orbital make-up of the electronic states", "method": {"name": "r²SCAN, with Löwdin's projections of the states", "program": "our DFT code", "known_error": "In our tests on 61 crystals, our DFT code and VASP agreed within 0.05 eV on a centre and 1 point on a share nine times in ten, but another choice of orbitals often changes a share by 10 to 60% of itself, and typically moves a centre by 0.1 eV, or by 0.3 for an early metal's d and 0.7 for a metal's p."}, "notes": ["Our DFT code projects the states on free atoms' orbitals, made orthogonal by Löwdin's method, and our own script averages over energy, so counts and shares are approximate.", "A shell's centre is the mean energy of the middle 80% of its filled states, over all its element's atoms, and its marks are the means around their 10% and 90% points. Its count includes its share of the bonds, so a formally empty shell has one too.", "Energies are from the valence-band top, and states are counted down to −12 eV, or −17 for Al 3p and S 3p. A shell may have gaps between its marks, so its centre is a mean and needn't be a level. Weight in a distant band can pull a mark far out, and the centre too.", "The shares of the highest filled and the lowest empty state are means over any states that are degenerate with them. Those within 0.3 eV can differ, since a flatter band nearby can outweigh that state.", "These states are calculated without spin–orbit coupling, which would split Au 5d.", "The remaining notes are on the crystal's structure and ground state.", "With spin–orbit coupling a gap in r²SCAN is usually too narrow, so it needn't be nearer the real one than the gap without."], "caution": "Some of these results are doubtful; see the notes after them.", "structure": {"cell": {"a": 6.961, "b": 3.553, "c": 6.133, "beta": 97.28}, "sites": [["Au", "2a", 0, 0, 0], ["Al", "2f", 0.5, 0.2325, 0.25], ["S", "4g", 0.3134, 0.2468, 0.5529]], "relaxed_in": "r²SCAN", "starting_structure": "a calculated one from the Alexandria database"}, "values": {"filled_shells": {"Au 5d": {"electrons_per_atom": 9.6, "centre_eV": -3.58, "lower_mark_eV": -5.4, "upper_mark_eV": -2.0}, "Al 3p": {"electrons_per_atom": 1.7, "centre_eV": null, "lower_mark_eV": null, "upper_mark_eV": -2.5}, "S 3p": {"electrons_per_atom": 4.7, "centre_eV": -4.01, "lower_mark_eV": -7.0, "upper_mark_eV": -1.6}}, "shares_within_0.3_eV_of_the_valence_band_top_percent": {"Au 5d": 48, "S 3p": 33, "Al 3p": 1, "the rest": 19}, "shares_within_0.3_eV_of_the_conduction_band_bottom_percent": {"S 3p": 16, "Al 3p": 2, "Au 5d": 2, "the rest": 80}, "shares_of_the_highest_filled_state_percent": {"Au 5d": 48, "S 3p": 33, "the rest": 18}, "shares_of_the_lowest_empty_state_percent": {"S 3p": 16, "Al 3p": 1, "the rest": 83}}, "ground_state": {"method": "r²SCAN", "program": "our DFT code", "energy_above_hull_meV_per_atom": 53, "magnetic_order": "none"}, "notes_on_the_results": {"notes": ["Part of Al 3p lies far down, among the s bands, which pull its lower mark down to −14.5 eV, and can pull its centre too, which comes out at −7.88 eV, so neither is given as a value.", "The rest of the states lies in shells that aren't named, such as most elements' outer s, or in no orbital, as between the atoms. At the conduction-band bottom it is so large that the named shells are a poor description. Most metals' empty p shells aren't projected on, so their neighbours' counts and shares take in part of that weight.", "The remaining notes are on the crystal's structure and ground state.", "The crystal lies 53 meV per atom above another structure of this formula, one from OQMD in space group R-3m.", "At its size, the gap in r²SCAN is typically 20 to 40% too narrow, by our tests, and can be under half the real one."]}, "run_times": {"this_property": ["Our DFT code, r²SCAN single point with density of states (8 atoms, 200 k-points, 1,152-point k-mesh for the density of states): 7 s on 16 vCPUs (AMD EPYC)."]}}